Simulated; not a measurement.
{"material": "amorphous Hf₇₅Si₂₅ oxynitride with 16% N", "nominal_atomic_percent": {"Hf": 26.3, "N": 10.39, "O": 54.55, "Si": 8.77}, "how_its_cells_were_made": "The learned potential PET-MAD-S 1.6 cooled 6 melts of about 98 atoms (starting temperature 4400 to 4500 K) at 96 to 99 K/ps, with its pressure corrected to DFT's, to 45% of their starting temperature, and then to 300 K in a few ps. VASP, in r²SCAN+rVV10 without spin, then relaxed each glass's atoms and volume at 0 K. Springs kept the hot anions from pairing. So fast a quench leaves more disorder than a real glass has, and the composition may really crystallise or unmix.", "cell": "Number 6 of 6. One cell's values scatter about the glass's.", "atoms_in_the_cell": {"Hf": 26, "N": 10, "O": 53, "Si": 8}, "structure": {"method": "A learned potential's quench, last relaxed in r²SCAN+rVV10 by our DFT code.", "cubic_cell_side_angstrom": 10.535, "positions_angstrom": {"Hf": [[0.88, 0.31, 7.0], [1.07, 1.13, 3.38], [3.54, 1.99, 6.12], [2.46, 1.17, 0.07], [0.6, 9.06, 9.72], [5.91, 3.56, 0.73], [5.93, 0.4, 3.24], [0.14, 3.54, 6.95], [8.47, 2.08, 8.75], [5.82, 3.99, 8.09], [5.17, 6.68, 6.35], [1.92, 6.66, 6.53], [8.84, 2.69, 3.47], [6.12, 0.41, 9.91], [9.74, 5.83, 8.78], [4.08, 6.31, 3.05], [3.62, 9.57, 8.14], [8.22, 8.92, 7.73], [9.43, 5.66, 4.92], [3.66, 9.36, 4.82], [7.38, 7.48, 2.72], [2.78, 4.51, 8.97], [6.33, 7.22, 9.92], [3.9, 2.89, 3.08], [0.36, 6.33, 1.47], [10.26, 8.9, 4.3]], "N": [[1.86, 9.61, 3.64], [6.53, 2.45, 9.58], [6.77, 2.54, 6.69], [1.03, 5.22, 8.04], [7.41, 0.23, 8.15], [0.05, 8.13, 2.32], [2.85, 0.07, 6.34], [9.64, 0.84, 2.58], [3.47, 7.0, 4.9], [6.21, 10.5, 5.44]], "O": [[4.89, 3.29, 4.81], [8.25, 7.38, 8.98], [7.98, 3.49, 1.73], [4.68, 4.34, 9.9], [7.02, 2.09, 4.02], [8.75, 6.06, 2.02], [6.93, 7.98, 6.2], [2.08, 2.89, 9.82], [9.05, 3.95, 8.36], [7.17, 8.09, 0.92], [2.53, 7.52, 1.83], [1.72, 2.31, 6.97], [2.68, 4.68, 3.12], [1.75, 0.12, 8.96], [10.1, 9.46, 8.02], [0.25, 0.34, 5.1], [0.36, 3.1, 3.05], [7.44, 9.36, 3.56], [5.91, 6.62, 3.67], [3.57, 6.01, 7.51], [5.97, 6.09, 8.27], [8.73, 7.38, 4.22], [4.95, 4.5, 2.27], [6.09, 4.87, 6.15], [4.49, 8.6, 6.68], [0.19, 7.16, 10.09], [4.84, 9.23, 3.17], [7.16, 5.22, 0.1], [1.15, 4.8, 5.47], [4.15, 1.0, 4.14], [2.35, 5.74, 0.13], [7.28, 0.34, 1.13], [2.22, 2.68, 4.46], [2.87, 8.3, 9.81], [0.47, 7.45, 5.3], [9.96, 1.67, 7.49], [2.49, 1.73, 1.99], [9.26, 1.67, 10.48], [4.0, 3.4, 7.58], [9.87, 4.85, 0.22], [4.15, 0.38, 10.1], [5.67, 8.95, 9.15], [7.71, 4.44, 4.36], [9.3, 5.99, 6.8], [5.24, 1.91, 1.81], [9.56, 9.74, 0.19], [4.7, 6.89, 0.74], [1.86, 8.43, 7.51], [4.9, 0.8, 7.64], [8.79, 9.49, 5.79], [0.31, 5.45, 3.31], [9.66, 3.38, 5.24], [1.6, 9.93, 0.93]], "Si": [[8.97, 0.46, 1.04], [7.28, 9.25, 5.2], [6.37, 0.88, 6.88], [3.18, 7.13, 0.29], [6.53, 3.5, 5.2], [1.56, 8.88, 2.19], [1.31, 4.18, 3.91], [8.46, 4.85, 0.99]]}}, "density": {"method": "The volume that VASP's r²SCAN+rVV10 gave after the learned potential's quench.", "known_error": "It was 4% from the measured density (root mean square) in 45 oxide glasses and dense films.", "g_per_cm3": 8.31}, "thermal_conductivity": {"method": "Calculated by the harmonic theory of Allen and Feldman, in r²SCAN+rVV10 without spin, by our plane-wave PAW DFT code. That relaxed the cell's atoms again at its volume, to 0.003 eV/Å, and found its force constants by perturbation theory, at 500 eV and Γ. They were interpolated to 4×4×4 wavevectors, with the long-ranged forces of the Born charges. A mode's diffusivity sums its couplings to the others by the heat flux, and we gave that sum's delta function a Gaussian's standard deviation of 1.2 meV, which is four spacings of the lower half of the modes. The modes have Bose–Einstein statistics, and the structure is frozen at every temperature. Anharmonicity, the long free paths of sound waves, any electrons' heat and a film's interfaces are left out.", "known_error": "It usually reads low, and it failed its check on films. For about 55 bulk oxide glasses at room temperature, it gave a median 0.8 of the measured value, and 0.65 to 1.1 for eight in ten. About a quarter of those were measured as diffusivities, which we multiplied by our own heat capacities. For 19 oxide and nitride films the median was 0.8 too, but that range was 0.5 to 1.6, and it predicted the changes between one laboratory's films no better than assuming none. In–Zn and In–Ga–Zn oxides read 0.45 to 0.75, and no oxide of Hf or Zr could be checked. Other temperatures are nearly unchecked, and the cold values can be much lower still, as Si₃N₄'s was at 100 K.", "cautions": ["Some of these results are doubtful; see the notes after them."], "at_300_k_w_per_m_k": 0.812, "along_x_y_and_z_at_300_k_w_per_m_k": [0.782, 0.812, 0.841], "by_temperature_w_per_m_k": {"100 K": 0.4, "150 K": 0.546, "200 K": 0.66, "250 K": 0.747, "300 K": 0.812, "400 K": 0.896, "500 K": 0.946, "600 K": 0.976}, "notes_on_the_results": {"cautions": ["In this cell, some interpolated modes away from Γ are imaginary, and are left out."]}}, "dielectric_response": {"method": "Perturbation theory in r²SCAN+rVV10 by our DFT code, on a shifted 2×2×2 mesh, with the ions' part from the harmonic modes at Γ. One soft mode can dominate that part in a cell.", "known_error": "These weren't themselves checked against measurements. In 356 oxide cells both constants were a median 2% above those of a method in VASP, whose static constant erred by about 25% against measured oxides. That one was 1.6 to 1.8 times too high for five of nine films with much La or Zr, and only 0.4 to 0.6 of the four highest measured constants, those of Nb₂O₅, SrTa₂O₆, LaLuO₃ and a bismuth borate.", "electronic_dielectric_constant": 4.47, "static_dielectric_constant": 20.9, "mean_born_charges_e": {"Hf": 4.99, "N": -2.88, "O": -2.42, "Si": 3.43}}, "run_times": ["r²SCAN+rVV10 relaxation, perturbation theory with a field and Allen–Feldman sums in our DFT code (97 atoms): 781 s on 16 vCPUs (AMD EPYC)."]}